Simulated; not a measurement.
{"formula": "BiSb3S6", "space_group": "P2_1/m", "property": "Mössbauer parameters", "of": {"nucleus": "121Sb"}, "method": {"name": "r²SCAN+rVV10", "program": "dft", "known_error": "In our tests its isomer shifts missed 16 measured ones by 0.5 mm/s on average, and its quadrupole couplings missed 83 measured ones of various elements, three of them Sb's, by 10% in the median."}, "notes": ["The parameters are for atoms at rest. The coupling is eQVzz, for a tabulated quadrupole moment Q of −543 mb (Stone, IAEA, INDC(NDS)-0833, 2021). A site's number counts its element's sites in the structure's order.", "The isomer shift is against InSb, from the density at the nucleus by a straight line that is fitted to measured shifts. In our tests that line put InSb itself at +0.47 mm/s, and not at zero. How well it ranks similar crystals hasn't been tested.", "Spin–orbit coupling is left out, which can move the gradients at and beside Bi and Sb. In our tests it moved some heavy elements' by next to nothing, and Bi's in Bi₂Se₃ by over half.", "The remaining notes are on the crystal's structure and ground state.", "Without spin–orbit coupling, a narrow gap in r²SCAN+rVV10 of a compound of Sb, Te, Hg or Tl can be too wide as well as too narrow.", "With spin–orbit coupling a gap in r²SCAN+rVV10 is usually too narrow, so it needn't be nearer the real one than the gap without."], "values": {"sites": {"Sb1": {"isomer_shift_mm_per_s": -6.33, "quadrupole_coupling_mm_per_s": 6.32, "Vzz_1e21_V_per_m2": -14.4, "asymmetry": 0.7, "Vzz_axis": "at 57° to its shortest bond (to S)"}, "Sb2": {"isomer_shift_mm_per_s": -5.36, "quadrupole_coupling_mm_per_s": 10.65, "Vzz_1e21_V_per_m2": -24.3, "asymmetry": 0.16, "Vzz_axis": "at 31° to its shortest bond (to S)"}, "Sb3": {"isomer_shift_mm_per_s": -6.16, "quadrupole_coupling_mm_per_s": 11.71, "Vzz_1e21_V_per_m2": -26.7, "asymmetry": 0.02, "Vzz_axis": "at 17° to its shortest bond (to S)"}}, "mean_isomer_shift_mm_per_s": -5.95}, "structure": {"cell": {"a": 11.315, "b": 3.868, "c": 11.591, "beta": 100.22}, "sites": [["Bi", "2e", 0.1803, 0.25, 0.0144], ["Sb", "2e", 0.3419, 0.25, 0.4113], ["Sb", "2e", 0.5783, 0.25, 0.1589], ["Sb", "2e", 0.9665, 0.25, 0.6916], ["S", "2e", 0.1245, 0.25, 0.4525], ["S", "2e", 0.2714, 0.25, 0.7945], ["S", "2e", 0.62, 0.25, 0.4437], ["S", "2e", 0.6158, 0.25, 0.9572], ["S", "2e", 0.7844, 0.25, 0.775], ["S", "2e", 0.9592, 0.25, 0.1152]], "relaxed_in": "r²SCAN+rVV10", "starting_structure": "a calculated one from the Alexandria database"}, "ground_state": {"method": "r²SCAN+rVV10", "program": "dft", "energy_above_hull_meV_per_atom": 22, "magnetic_order": "none"}, "notes_on_the_results": {"notes": ["By Löwdin's projections, Sb1's valence shell holds 1.88 s and 2.35 p electrons, of which the p orbital along the axis of Vzz holds 0.87 electrons, and the two across it 0.74 each on average; Sb2's valence shell holds 1.84 s and 2.42 p electrons, of which the p orbital along the axis of Vzz holds 0.94 electrons, and the two across it 0.74 each on average; Sb3's valence shell holds 1.87 s and 2.37 p electrons, of which the p orbital along the axis of Vzz holds 0.89 electrons, and the two across it 0.74 each on average. These counts move charge from anions to cations, so they compare only between sites with like neighbours, and to about 0.03 electron. So small an imbalance says little about the gradient. In a few test crystals an s electron was worth about −19 mm/s of shift, and a p electron +1."]}, "run_times": {"this_property": ["r²SCAN+rVV10 single point with electric field gradients (20 atoms, 90 k-points): 11 s on 16 vCPUs (AMD EPYC).", "r²SCAN+rVV10 single point (20 atoms, 90 k-points): 12 s on 16 vCPUs (AMD EPYC).", "Together these used 6.1 vCPU-minutes."]}}